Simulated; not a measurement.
{"formula": "Sr2LaAu6", "space_group": "P6/mmm", "property": "relaxed structure and formation energy", "method": {"name": "r²SCAN", "program": "dft", "known_error": "On alloys and other crystals with few anions or none in our tests, it missed measured formation enthalpies by 0.05 eV per atom and volumes by 1.5% on average. Its competing phases and elements may have used any of our builds. Put on one zero, their energies agreed within 0.13 meV per atom in nine of ten, but about one magnetic run in fifty ended in another state."}, "notes": ["A learned potential took the relaxation's first steps, and DFT finished it. No distortion of lower symmetry was looked for, except any that an order of spins or orbitals brings, so the crystal may be unstable against one.", "The values with spin–orbit coupling rest on a further run, with no atom moved. All the others leave it out.", "The hull is built from a list of measured and predicted phases of these elements, in the same method. Most of those were relaxed by a learned potential and then loosely by DFT, which in a few left the potential's cell as it was.", "In our tests the cohesive energies of 22 transition metals missed by 0.4 eV per atom on average, and a compound carries its elements' errors in proportion.", "The states at the Fermi level are averaged over about 0.1 eV.", "The formation energy is relative to fcc Sr (ferromagnetic in r²SCAN, unlike the real metal; the moments lower that metal by about 8 meV per Sr atom), double hcp La and fcc Au.", "Our list of phases has no other structure of this formula, so none was compared."], "values": {"formation_energy_eV_per_atom": -0.809, "energy_above_hull_meV_per_atom": 14, "cohesive_energy_eV_per_atom": 3.93, "band_gap_eV": 0.0, "states_at_fermi_level_per_eV_per_atom": 0.47, "unenhanced_sommerfeld_coefficient_mJ_per_K2_per_mol_of_atoms": 1.11, "density_g_per_cm3": 11.05, "volume_Å3_per_atom": 24.97, "magnetic_order": "none", "formation_energy_with_spin_orbit_eV_per_atom": -0.807, "band_gap_with_spin_orbit_eV": 0.0, "states_at_fermi_level_with_spin_orbit_per_eV_per_atom": 0.49, "dimensions_of_bonding": 3, "is_polar": false, "nearest_neighbours_Å": {"Au–Au": 2.74, "La–Au": 3.34, "Sr–Au": 3.35}, "neighbours": {"Sr": "12 Au at 3.35 Å and 2 Sr at 3.82 Å", "La": "12 Au at 3.34 Å and 2 La at 3.82 Å", "Au": "3 Au (2 at 2.74 and 1 at 2.76 Å), 2 La at 3.34 Å and 4 Sr at 3.35 Å"}, "lowest_mixture_of_other_formulas": [{"formula": "SrAu2", "space_group": "Imma", "share_of_atoms": 0.667, "formation_energy_eV_per_atom": -0.793, "structure_is_from": "the Materials Project"}, {"formula": "LaAu2", "space_group": "Imma", "share_of_atoms": 0.333, "formation_energy_eV_per_atom": -0.883, "structure_is_from": "the Materials Project"}], "energy_above_that_mixture_meV_per_atom": 14}, "structure": {"cell": {"a": 8.243, "c": 3.819}, "sites": [["Sr", "2c", "1/3", "2/3", 0], ["La", "1a", 0, 0, 0], ["Au", "6k", 0.3327, 0, 0.5]], "relaxed_in": "r²SCAN", "before_relaxation": {"source": "a calculated one from the Alexandria database", "space_group": "P6/mmm", "cell": {"a": 8.344, "c": 3.807}, "sites": [["Sr", "2c", "1/3", "2/3", 0], ["La", "1a", 0, 0, 0], ["Au", "6k", 0.3321, 0, 0.5]]}}, "notes_on_the_results": {"notes": ["The relaxed crystal is itself among the listed phases, one from Alexandria.", "No lower state came from starting with parallel or opposed spins."]}, "run_times": {"relaxation_and_ground_state": ["The learned potential PET-MAD, first guess at the structure, which DFT may not use (9 atoms): 9 s on 4 vCPUs (AMD EPYC).", "r²SCAN single point, 9 runs (9 atoms): from 5 s (225 k-points, light settings) to 28 s (468 k-points) on 4 vCPUs, summing to 98 s.", "r²SCAN single point, 3 runs (18 atoms, spin-polarised, light settings): from 8 s (5×5×5 k-mesh) to 20 s (180 k-points) on 16 vCPUs (AMD EPYC), summing to 43 s.", "r²SCAN relaxation (9 atoms, 250 k-points, 4 steps): 6 s on 16 vCPUs (Intel Xeon 6975P-C).", "r²SCAN single point with band energies (9 atoms, 250 k-points, bands at 108 k-points): 18 s on 4 vCPUs (AMD EPYC 9R45).", "r²SCAN single point with density of states (9 atoms, 128 k-points, 1,024-point k-mesh for the density of states): 18 s on 4 vCPUs (Intel Xeon 6975P-C).", "r²SCAN+SOC single point with density of states (9 atoms, 128 k-points, 1,024-point k-mesh for the density of states): 17 s on 16 vCPUs (AMD EPYC).", "Together these used 27 vCPU-minutes."]}}